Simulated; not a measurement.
{"guest": "F", "face": "TiSi(210)", "about": "F in place of Ti, from the face inwards. That bears on whether it gathers at the face of a growing film of TiSi, or is buried in it. The face was cut from the crystal with a = 6.52, b = 3.63, c = 4.99 Å, with Si and Ti outermost.", "method": "Plane-wave PAW DFT in VASP 6.6.1, with its usual datasets at 450 eV. rev-vdW-DF2 made the structures, from the proposals of the learned potential PET-MAD. RPBE, BEEF-vdW and r²SCAN+rVV10 are single points on those, with all lengths scaled to each one's own lattice. The face is an ideal one, in a small cell with no other defect, and energies are electronic unless they say otherwise. The slab is Ti40Si40, 10.6 Å thick with its lowest 24 atoms held, in a cell of 0.97 nm² by 24 Å. Its k-mesh is 2×2 shifted for structures and 3×4 shifted for energies, which are extrapolated from a Gaussian smearing of 0.2 eV, and have a dipole correction. The slab's runs have no spin, and each state was tested for a magnet from one start in rev-vdW-DF2. Against rev-vdW-DF2's, lengths are +1.0% in RPBE, +0.1% in BEEF-vdW, -0.2% in r²SCAN+rVV10. The guest is counted from HF less ½ H2, in the gas, and the atom that it replaces from solid Ti, which needn't be in equilibrium with this compound.", "search": "One Ti atom was replaced in each of 4 of its planes. At each site, PET-MAD relaxed 32 starts up to 1.5 Å off the site, and DFT the lowest one or two that stayed within 2.4 Å of it and left the other atoms on theirs. Any structure in which whole planes of the film had slid was set aside, even if lower, since these values are for the unfaulted film. The guest may be lower between the atoms, on top of the face, or where a neighbour has filled the site, none of which is sought here, and nor is any barrier.", "known_errors": ["Our check against measurements, mostly quoted ones, had only lone atoms in pure metals, with no halogen and only two on a lattice site. It added the interstitials' zero-point energies. For the deepest H's energy against the enthalpy of solution in the bulk, in 14 cases (H), rev-vdW-DF2 was off by a mean 0.11 eV (24% of their mean size), and by 21% in the changes between them, which met our mark. The first figure is 42% in RPBE, 52% in BEEF-vdW and 23% in r²SCAN+rVV10. For the face's state against the deepest, beside the enthalpy of segregation, in 15 cases (C, S, Si and H), rev-vdW-DF2 was off by a mean 0.29 eV (23% of their mean size), and by 56% in the changes between them, which missed our mark. The first figure is 25% in RPBE, 25% in BEEF-vdW and 30% in r²SCAN+rVV10. Those on a lattice site were off by 0.70 eV (50%) and 0.75 eV (79%), against measurements that we had marked beforehand as weak.", "In random samples, the differences between a case's states and tops moved by a mean 0.01 eV (1% of their mean size) and at most 0.10 eV, in 174 cases, with two more k-points each way in rev-vdW-DF2. Lone atoms' formation energies then moved by a mean 0.01 eV (1% of their mean size) and at most 0.14 eV, in 171 cases. The Bader charges' grid wasn't tested.", "Our DFT code, a second code with its own datasets, differed on the energies between states and tops by a mean 0.02 eV (1% of their mean size) and at most 0.14 eV, in 122 cases, and in r²SCAN+rVV10 by a mean 0.02 eV (1% of their mean size) and at most 0.15 eV, in 122 cases. It didn't repeat the formation energies.", "On lattice sites, a larger slab moved those differences in rev-vdW-DF2 by a mean 0.11 eV (13% of their mean size) and at most 0.53 eV, in 18 cases, and the formation energies by a mean 0.09 eV (5% of their mean size) and at most 0.59 eV, in 20 cases.", "Between the atoms, a larger slab moved those differences in rev-vdW-DF2 by a mean 0.08 eV (4% of their mean size) and at most 0.37 eV, in 9 cases, and the formation energies by a mean 0.05 eV (4% of their mean size) and at most 0.20 eV, in 9 cases.", "With three times the starts, on the same potential, 1 of 119 states and 1 of 15 tops were new or over 0.05 eV lower."], "sites": [{"site_under_the_outermost_atoms_Å": 0.4, "the_guest_lies": "beside or over the vacancy, rather than in it", "formation_energy_eV": {"rev-vdW-DF2": 1.03, "RPBE": 1.35, "BEEF-vdW": 1.14, "r²SCAN+rVV10": 1.21, "range": "0.32 eV, 27% of their mean size", "signs": "agree"}, "energy_over_that_at_5.1_Å_eV": {"rev-vdW-DF2": -2.83, "RPBE": -2.9, "BEEF-vdW": -2.97, "r²SCAN+rVV10": -2.93, "range": "0.14 eV, 5% of their mean size", "signs": "agree"}, "in_rev-vdW-DF2": {"move_off_the_site_Å": 2.29, "height_over_the_clean_face's_outermost_atoms_Å": 0.75, "nearest_neighbours_Å": {"Si": [1.76], "Ti": [2.16]}, "bader_charge_e": -0.86, "largest_move_of_a_film_atom_Å": 0.23, "it_and_its_neighbours_Å": "F 0.00 0.00 0.75; Si 1.33 -0.75 -0.13; Ti -0.41 1.45 -0.81"}}, {"site_under_the_outermost_atoms_Å": 0.8, "the_guest_lies": "beside or over the vacancy, rather than in it", "formation_energy_eV": {"rev-vdW-DF2": 2.15, "RPBE": 2.42, "BEEF-vdW": 2.23, "r²SCAN+rVV10": 2.36, "range": "0.27 eV, 12% of their mean size", "signs": "agree"}, "energy_over_that_at_5.1_Å_eV": {"rev-vdW-DF2": -1.71, "RPBE": -1.83, "BEEF-vdW": -1.89, "r²SCAN+rVV10": -1.77, "range": "0.18 eV, 10% of their mean size", "signs": "agree"}, "in_rev-vdW-DF2": {"move_off_the_site_Å": 2.11, "height_over_the_clean_face's_outermost_atoms_Å": 0.49, "nearest_neighbours_Å": {"Si": [1.8], "Ti": [2.19]}, "bader_charge_e": -0.86, "largest_move_of_a_film_atom_Å": 0.16, "it_and_its_neighbours_Å": "F 0.00 0.00 0.49; Si -0.70 -1.04 -0.81; Ti -1.26 1.55 -0.40"}}, {"site_under_the_outermost_atoms_Å": 3.1, "the_guest_lies": "beside or over the vacancy, rather than in it", "formation_energy_eV": {"rev-vdW-DF2": 3.22, "RPBE": 3.65, "BEEF-vdW": 3.51, "r²SCAN+rVV10": 3.44, "range": "0.43 eV, 12% of their mean size", "signs": "agree"}, "energy_over_that_at_5.1_Å_eV": {"rev-vdW-DF2": -0.64, "RPBE": -0.61, "BEEF-vdW": -0.61, "r²SCAN+rVV10": -0.69, "range": "0.08 eV, 13% of their mean size", "signs": "agree"}, "in_rev-vdW-DF2": {"move_off_the_site_Å": 1.47, "height_over_the_clean_face's_outermost_atoms_Å": -2.08, "nearest_neighbours_Å": {"Ti": [2.04, 2.18, 2.18], "Si": [2.39]}, "bader_charge_e": -0.81, "largest_move_of_a_film_atom_Å": 0.37, "it_and_its_neighbours_Å": "F 0.00 0.00 -2.08; Ti -1.18 0.59 -0.52; Ti 1.12 1.79 -2.64; Ti 1.67 -0.70 -0.86; Si 1.82 -0.65 -3.48"}}, {"site_under_the_outermost_atoms_Å": 5.1, "the_guest_lies": "beside or over the vacancy, rather than in it", "formation_energy_eV": {"rev-vdW-DF2": 3.86, "RPBE": 4.25, "BEEF-vdW": 4.12, "r²SCAN+rVV10": 4.13, "range": "0.39 eV, 10% of their mean size", "signs": "agree"}, "in_rev-vdW-DF2": {"move_off_the_site_Å": 1.68, "height_over_the_clean_face's_outermost_atoms_Å": -4.19, "nearest_neighbours_Å": {"Ti": [2.13, 2.2, 2.31], "Si": [2.37, 2.41, 2.57]}, "bader_charge_e": -0.84, "largest_move_of_a_film_atom_Å": 0.22, "it_and_its_neighbours_Å": "F 0.00 0.00 -4.19; Ti 1.31 0.64 -2.64; Ti -0.69 -1.79 -3.12; Ti 1.72 -0.58 -5.61; Si -1.44 0.78 -2.47; Si 1.14 1.96 -5.00; Si -0.55 -1.92 -5.81"}}], "doubts": ["Some of these results are doubtful; see the notes after them."], "notes_on_the_results": {"doubts": ["The state at 0.8 Å isn't the lowest that was found. A structure with the guest over 2.4 Å from the site lies 0.81 eV lower, in rev-vdW-DF2 on the structures' mesh, and such structures weren't sought for themselves."]}, "run_times": ["rev-vdW-DF2 single points on a crystal at several volumes in VASP, 2 runs (2 to 8 atoms): 539 to 549 s each on 16 vCPUs (AMD EPYC, Intel Xeon).", "RPBE single points on a crystal at several volumes in VASP, 2 runs (2 to 8 atoms): 63 to 211 s each on 16 vCPUs (AMD EPYC, Intel Xeon).", "BEEF-vdW single points on a crystal at several volumes in VASP, 2 runs (2 to 8 atoms): 542 to 566 s each on 16 vCPUs (AMD EPYC, Intel Xeon).", "r²SCAN+rVV10 single points on a crystal at several volumes in VASP, 2 runs (2 to 8 atoms): 160 to 863 s each on 16 vCPUs (AMD EPYC).", "a search with the learned potential PET-MAD, 5 runs (80 atoms): 57 to 83 s each on 16 vCPUs (AMD EPYC).", "rev-vdW-DF2 relaxation of a slab in VASP, with the learned potential PET-MAD choosing the steps, 11 runs (80 atoms): 752 to 1,195 s each on 16 vCPUs (AMD EPYC, Intel Xeon).", "rev-vdW-DF2 single point on a slab in VASP, with Bader's charges by critic2, 6 runs (80 atoms): 1,261 to 4,116 s each on 16 vCPUs (AMD EPYC, Intel Xeon).", "RPBE, BEEF-vdW and r²SCAN+rVV10 single points on a slab in VASP, 5 runs (80 atoms): 5,805 to 8,711 s each on 16 vCPUs (AMD EPYC, Intel Xeon).", "rev-vdW-DF2 test for spin in VASP, 5 runs (80 atoms): 1,394 to 3,148 s each on 16 vCPUs (AMD EPYC).", "rev-vdW-DF2 relaxation of a molecule, and its single points in four functionals, in VASP, 2 runs (2 atoms): 132 to 278 s each on 16 vCPUs (AMD EPYC, Intel Xeon)."]}